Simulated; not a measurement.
{"material": "amorphous Al₆₃Zr₃₇ oxide", "family": "amorphous high-κ oxides", "design": {"base": "Al", "second": "Zr", "second_percent": 37, "third": null, "third_percent": 0, "fourth": null, "fourth_percent": 0, "nitrogen": 0}, "nominal_atomic_percent": {"Al": 23.46, "O": 62.76, "Zr": 13.78}, "method": "One cell of this glass, which learned potentials quenched from the melt and DFT then relaxed. One cell's values scatter about the glass's. Springs kept the hot anions from pairing. So fast a quench leaves more disorder than a real glass has, and the composition may really crystallise or unmix. VASP then calculated the cells in r²SCAN+rVV10 at one k-point, without spin. A cell counts as relaxed if no force is over 0.15 eV/Å. A learned potential proposes how the ions follow a strain or a field, and directions in which it slides are pinned. That can leave one cell's modulus a fifth too high. The moduli are Voigt's averages, an upper bound. Neighbours are counted within 1.32 times the cation's usual distance to its three nearest anions, and their means are over the cations. The mean bond length averages each kind of bond's median. The formation energy is from the elements' crystals and molecules, whose runs had their own cutoff and k-meshes, with no correction. The electrons' responses are plain r²SCAN's. The spectrum is of independent electrons on a finer mesh, with the empty bands raised by HSE06's shift. Tauc's line is fitted where α is 30,000 to 200,000 per cm, and no gap is given where it ends well below the cells' lowest transitions. The index is at 633 nm, from ε∞ in a finite field, with that spectrum's dispersion.", "check_against_measurements": {"summary": "Against measurements on dense films and bulk glasses of oxides and oxynitrides, this method's mean error, and its root-mean-square error in a change, were: density 1% low and 5% (45 cases); Young's modulus 18% low and 21% (29 cases); index 1% high and 3% (34 cases); dielectric constant κ 3% low and 37% (76 cases); Tauc gap 13% low and 23% (31 cases, and 1 with no value). Over amorphous materials of all sorts, they were 1% high and 2% for 50 bond lengths, and 1% high and 13% for 53 coordination numbers. No formation energy or thermal conductivity was compared.", "properties": {"density": {"bar": "met", "least_change_taken_as_resolved": "12%"}, "Young's modulus": {"bar": "missed, with an error in a change of 21% (23% among films), against a bar of 11% and 64% for predicting no change", "least_change_taken_as_resolved": "26%"}, "refractive index": {"bar": "missed, with an error in a change of 4.1% among films, against a bar of 3.5% and 19% for predicting no change", "least_change_taken_as_resolved": "7%"}, "dielectric constant κ": {"bar": "missed, with an error in a change of 37% (45% among films), against a bar of 15% and 90% for predicting no change", "least_change_taken_as_resolved": "57%"}, "Tauc gap": {"bar": "missed, with an error in a change of 23%, against a bar of 9% and 39% for predicting no change", "least_change_taken_as_resolved": "26%"}, "mean bond length": {"bar": "missed, with an error in a change of 2.7% among films, against a bar of 2% and 22% for predicting no change", "least_change_taken_as_resolved": "4%"}, "mean coordination number": {"bar": "missed, with an error in a change of 13% (15% among films), against a bar of 10% and 69% for predicting no change", "least_change_taken_as_resolved": "17%"}}}, "known_limit": "In the comparison with measurements, five of nine films with much La or Zr had a calculated κ of 1.6 to 1.8 times the measured one, though two of LaLuO₃ had a third too little. So a rise in κ that comes from adding either may not be real.", "atoms_in_the_cell": {"Al": 24, "O": 64, "Zr": 14}, "density_g_per_cm3": 4.314, "youngs_modulus_gpa": 158.416, "mean_coordination": 5.342, "mean_bond_length_angstrom": 1.958, "formation_energy_ev_per_atom": -3.407, "static_dielectric_constant": 13.603, "refractive_index": 1.915, "tauc_gap_ev": 5.571, "bulk_modulus_gpa": 126.664, "shear_modulus_gpa": 61.328, "electronic_dielectric_constant": 3.58, "hse06_gap_between_levels_at_gamma_ev": 5.48, "failures": [], "structure_from_the_learned_potential": {"cubic_cell_side_angstrom": 10.448, "positions_angstrom": {"Al": [[9.18, 9.699, 2.84], [9.978, 2.213, 9.142], [7.884, 7.653, 9.187], [5.311, 8.753, 0.105], [2.621, 3.786, 6.966], [4.303, 7.879, 6.248], [1.79, 9.213, 5.033], [3.746, 0.806, 6.595], [8.2, 6.103, 7.083], [3.803, 6.515, 8.69], [1.065, 4.438, 9.636], [4.713, 2.77, 4.592], [7.486, 0.705, 0.128], [8.271, 1.473, 7.303], [4.867, 0.165, 2.207], [0.159, 7.403, 10.336], [0.724, 7.33, 2.603], [2.283, 9.468, 1.728], [7.242, 5.37, 4.594], [2.116, 1.813, 0.171], [6.281, 9.862, 7.806], [0.827, 1.161, 6.682], [9.838, 1.272, 1.486], [5.494, 4.713, 7.043]], "O": [[1.273, 8.137, 1.059], [1.842, 5.274, 5.948], [9.477, 7.986, 3.048], [0.25, 0.092, 2.516], [0.538, 8.194, 5.883], [9.778, 5.358, 6.766], [5.702, 4.243, 1.502], [4.19, 6.925, 4.742], [10.162, 6.256, 1.405], [5.91, 3.715, 8.49], [8.882, 7.916, 0.113], [2.837, 7.552, 7.417], [1.093, 2.886, 6.496], [4.98, 6.375, 7.369], [6.543, 8.737, 9.146], [0.812, 8.329, 8.858], [6.912, 2.409, 0.339], [9.313, 1.063, 10.272], [8.672, 2.309, 5.751], [5.705, 1.528, 3.197], [4.275, 5.556, 10.033], [6.984, 0.899, 8.721], [8.994, 2.607, 2.257], [8.355, 9.962, 4.351], [8.069, 6.975, 5.437], [4.187, 4.108, 5.921], [2.144, 0.334, 7.445], [1.011, 2.194, 1.506], [7.069, 4.946, 6.324], [1.27, 2.603, 9.262], [8.183, 0.061, 1.682], [5.477, 1.453, 5.893], [3.75, 2.483, 0.186], [1.708, 4.555, 0.824], [6.716, 6.513, 3.336], [8.789, 7.785, 7.683], [1.129, 5.793, 3.378], [3.639, 6.115, 2.384], [3.218, 1.705, 5.065], [8.764, 4.727, 3.88], [8.088, 4.864, 1.295], [0.922, 0.366, 5.073], [2.206, 0.034, 0.05], [7.732, 10.264, 6.689], [7.62, 5.927, 8.843], [0.285, 6.002, 9.235], [3.641, 2.415, 7.723], [1.869, 8.576, 3.392], [3.418, 3.52, 3.342], [6.319, 7.639, 1.118], [6.158, 3.899, 4.175], [0.626, 3.285, 3.817], [5.796, 8.922, 6.29], [2.345, 4.992, 8.342], [9.815, 3.789, 10.263], [5.702, 0.078, 0.537], [4.054, 8.902, 1.529], [3.103, 0.544, 2.45], [3.403, 9.448, 5.712], [3.987, 8.151, 9.507], [4.607, 0.094, 8.121], [9.937, 0.967, 7.755], [5.496, 9.427, 3.474], [8.562, 2.982, 8.315]], "Zr": [[5.05, 1.99, 9.117], [2.473, 9.357, 8.806], [0.954, 6.583, 7.366], [8.984, 8.638, 5.817], [2.898, 5.326, 4.215], [8.125, 6.806, 1.821], [6.427, 0.017, 4.892], [4.993, 7.489, 2.848], [3.814, 4.501, 1.1], [7.696, 4.08, 9.786], [7.006, 3.177, 2.456], [1.808, 1.656, 3.592], [9.885, 3.791, 5.412], [10.354, 4.25, 1.995]]}}, "structure_relaxed_by_dft": {"cubic_cell_side_angstrom": 10.431, "positions_angstrom": {"Al": [[9.168, 9.688, 2.839], [9.959, 2.214, 9.117], [7.881, 7.653, 9.172], [5.313, 8.738, 0.101], [2.61, 3.779, 6.957], [4.302, 7.866, 6.235], [1.79, 9.197, 5.032], [3.735, 0.808, 6.582], [8.186, 6.099, 7.068], [3.807, 6.514, 8.672], [1.059, 4.429, 9.621], [4.709, 2.758, 4.59], [7.478, 0.702, 0.119], [8.246, 1.478, 7.276], [4.866, 0.154, 2.204], [0.161, 7.398, 10.321], [0.727, 7.315, 2.608], [2.285, 9.452, 1.726], [7.228, 5.366, 4.587], [2.111, 1.801, 0.164], [6.27, 9.847, 7.788], [0.819, 1.16, 6.669], [9.817, 1.27, 1.481], [5.487, 4.699, 7.034]], "O": [[1.277, 8.12, 1.064], [1.843, 5.272, 5.94], [9.468, 7.977, 3.057], [0.257, 0.095, 2.514], [0.548, 8.179, 5.881], [9.764, 5.352, 6.755], [5.691, 4.235, 1.501], [4.17, 6.913, 4.735], [10.144, 6.251, 1.405], [5.901, 3.71, 8.479], [8.871, 7.911, 0.119], [2.84, 7.549, 7.403], [1.074, 2.887, 6.494], [4.977, 6.365, 7.346], [6.541, 8.734, 9.132], [0.81, 8.32, 8.851], [6.913, 2.404, 0.34], [9.301, 1.06, 10.249], [8.641, 2.288, 5.71], [5.693, 1.516, 3.201], [4.259, 5.54, 10.006], [6.966, 0.904, 8.698], [8.989, 2.607, 2.262], [8.337, 9.948, 4.341], [8.051, 6.964, 5.423], [4.179, 4.101, 5.909], [2.133, 0.345, 7.438], [1.01, 2.191, 1.5], [7.063, 4.929, 6.314], [1.268, 2.597, 9.245], [8.176, 0.07, 1.68], [5.47, 1.459, 5.903], [3.744, 2.468, 0.189], [1.705, 4.546, 0.824], [6.699, 6.496, 3.327], [8.79, 7.777, 7.67], [1.116, 5.775, 3.378], [3.624, 6.093, 2.381], [3.205, 1.706, 5.062], [8.75, 4.728, 3.874], [8.075, 4.851, 1.288], [0.916, 0.361, 5.066], [2.202, 0.025, 0.054], [7.718, 10.25, 6.677], [7.607, 5.929, 8.823], [0.279, 5.993, 9.23], [3.627, 2.415, 7.714], [1.879, 8.557, 3.392], [3.416, 3.498, 3.326], [6.308, 7.617, 1.109], [6.152, 3.885, 4.171], [0.632, 3.283, 3.821], [5.788, 8.905, 6.286], [2.327, 4.985, 8.329], [9.796, 3.781, 10.235], [5.699, 0.081, 0.534], [4.054, 8.887, 1.522], [3.108, 0.542, 2.445], [3.4, 9.442, 5.71], [3.992, 8.139, 9.492], [4.593, 0.088, 8.109], [9.91, 0.964, 7.735], [5.498, 9.404, 3.469], [8.544, 2.982, 8.286]], "Zr": [[5.04, 1.981, 9.102], [2.475, 9.342, 8.784], [0.949, 6.574, 7.366], [8.975, 8.627, 5.804], [2.89, 5.304, 4.211], [8.112, 6.789, 1.822], [6.418, 0.025, 4.883], [4.974, 7.474, 2.844], [3.802, 4.486, 1.095], [7.685, 4.083, 9.771], [6.992, 3.159, 2.45], [1.801, 1.653, 3.576], [9.853, 3.784, 5.402], [10.347, 4.247, 2.002]]}}, "run_times": ["melt and quench on the learned potential PET-MAD-S 1.6 (with VASP's single points, to correct its pressure), 6 runs (102 atoms): 6,225 to 6,914 s each on 4 vCPUs (AMD EPYC).", "r²SCAN+rVV10 relaxation in VASP, 6 runs (102 atoms): 199 to 813 s each on 16 vCPUs (AMD EPYC, Intel Xeon).", "r²SCAN response to a field in VASP, 4 runs (102 atoms): 607 to 1,801 s each on 16 vCPUs (AMD EPYC, Intel Xeon).", "r²SCAN+rVV10 force constants in VASP, 4 runs (102 atoms): 371 to 607 s each on 16 vCPUs (AMD EPYC, Intel Xeon).", "r²SCAN+rVV10 elastic constants in VASP, with no result: 715 s on 16 vCPUs (Intel Xeon).", "HSE06 levels in VASP, 4 runs (102 atoms): 161 to 256 s each on 16 vCPUs (AMD EPYC, Intel Xeon).", "r²SCAN optical spectrum in VASP, 4 runs (102 atoms): 464 to 731 s each on 16 vCPUs (AMD EPYC).", "r²SCAN+rVV10 elastic constants in VASP, 5 runs (102 atoms): 540 to 772 s each on 16 vCPUs (AMD EPYC, Intel Xeon)."]}